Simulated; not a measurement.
{"formula": "ZrO2", "space_group": "Pca2_1", "property": "point defect", "of": {"defect": "Sr on Zr's site"}, "method": {"name": "r²SCAN supercell at one k-point, searched from several starting structures in PBEsol, corrected for its size, and set against HSE06's band edges", "program": "VASP 6.6.1, with our DFT code for the band edges and the permittivity, and pydefect 0.10.1 for the correction", "known_error": "This sort of defect wasn't checked systematically, but donors' levels deeper than 0.1 eV were 0.4 eV from measured ones on average, and anion vacancies' 0.6 eV; formation energies were 0.5 eV off for Schottky and Frenkel pairs, nearly all in halides, and a like calculation of neutral oxygen vacancies was 0.8 eV off."}, "notes": ["Charges from +2 to −2 were calculated, in a supercell of 96 atoms whose images lie 10.6 Å apart. There, at one mean-value k-point, away from Γ, VASP relaxed 54 defect structures with PBEsol, and then, with r²SCAN, the best at each charge that the defect held. A relaxation stops, often at its first step in the second functional, once it is predicted to gain under 4 meV more in the first or 8 meV in the second, and that gain is counted. One that runs out of steps may have up to 50 meV left. The size correction (after Kumagai and Oba) uses a static permittivity of 22 to 28 by axis.", "This Sr has no valence electron left to give once the defect's charge is −2, so at +2 the further holes are on the host's atoms. Only the nearest neighbours are listed, so longer bonds may be left out.", "The remaining notes are on the crystal's structure and ground state.", "The gap in r²SCAN is typically 20 to 30% too narrow, by our tests."], "caution": "Some of these results are doubtful; see the notes after them.", "values": {"stable_charges": null, "transition_levels": null, "formation_energy_with_fermi_level_at_valence_band_top_eV": null, "formation_energy_with_fermi_level_in_mid_gap_eV": null}, "structure": {"cell": {"a": 5.287, "b": 5.073, "c": 5.098}, "sites": [["Zr", "4a", 0.0306, 0.2336, 0], ["O", "4a", 0.1342, 0.4323, 0.3582], ["O", "4a", 0.2294, 0.9637, 0.7512]], "relaxed_in": "r²SCAN", "starting_structure": "a calculated one from the Materials Project"}, "ground_state": {"method": "r²SCAN", "program": "our DFT code", "energy_above_hull_meV_per_atom": 17, "magnetic_order": "none"}, "notes_on_the_results": {"notes": ["The band edges are HSE06's, by our DFT code, 5.5 eV apart. Aligned by the mean electrostatic potential, HSE06's valence-band top lies 0.73 eV below r²SCAN's, and its conduction-band bottom 0.38 eV above r²SCAN's, whose gap is 4.39 eV with the supercell's settings. Unless it is said below, a deep level stays put while those edges move, so its depth changes by that edge's shift.", "The defect's levels aren't settled, since at a charge of 0 a run didn't finish or didn't settle.", "The study goes on without counting those runs of the defect, so none of the numbers below is settled. As the Fermi level rises through the gap, the defect's charge goes from +2 to −1, then −2. (+2/−1) isn't settled: it comes out 0.77 eV above the valence-band top and 4.72 eV below the conduction-band bottom, but would move towards the trapped hole's level by as much as that one is too deep, divided by its change of charge. The crossing (+2/−2) doesn't depend on that, and lies 0.89 eV above the valence-band top. (−1/−2) lies 1.24 eV above the valence-band top and 4.26 eV below the conduction-band bottom: its hole traps itself on a pair of O that were 2.42 Å apart. That comes from the closed shell's own orbital, counted from the band edge, which avoids the self-interaction that spreads such a carrier. This level moves with that edge, so HSE06's shift is no part of its depth.", "At a charge of −2, it has 7 O at 2.26 to 2.46 Å, where Zr had 7 O at 2.04 to 2.27 Å. At a charge of +2, it has 8 O at 2.37 to 2.67 Å, where Zr had 7 O at 2.04 to 2.27 Å, and lies 0.5 Å off the site, and 2 O atoms have moved 0.8 to 0.9 Å off their sites, and two O have formed a bond of 1.49 Å. At a charge of −1 the defect has the trapped hole. It is shared by two O, which close from 2.42 to 2.12 Å and hold 53% and 27% of its orbital.", "Formation energy, not settled: 1.18 eV with the Fermi level in mid-gap (3.12 eV at the valence-band top and −4.32 eV at the conduction-band bottom), under the conditions of growth that favour the defect most, with chemical potentials, counted from the elements at 0 K, of −5.88 eV for Sr and −8.98 eV for Zr, in equilibrium with O₂ gas at 1000 K and 1 bar and solid Sr₂Zr₇O₁₆ from the Materials Project. Where the energy is below zero, the defect would form until it had moved the Fermi level.", "At a charge of −1 the defect can capture an electron from the conduction-band bottom, which frees 4.26 eV. Its luminescence isn't settled, since its levels aren't, so these numbers are only for information. The atoms then move, by 2.5 amu^½ Å in mass-weighted distance, and give 1.32 eV to phonons, so the emission peaks at 2.93 eV. Of that relaxation, 0.27 eV is the correction for the cell's size, mostly for the ions' polarisation beyond it. The motion and its forces are only those within the cell. By the forces that set off that motion, the phonons' mean energy is 66 meV, and so the Huang–Rhys factor is 20. That makes the band 0.70 eV wide at half its height in the cold, and 0.75 eV at 300 K. The two states' parabolas cross 1.6 eV up, which is the classical barrier to capture without light. Any error in HSE06's gap passes into these energies.", "At a charge of +2 and 0 at least one starting structure didn't settle, or rearranged the whole cell, and is left out.", "No functional gave this defect settled charges or levels, so there are none to compare.", "Across a series of dopants on Zr's site in this crystal, r²SCAN, HSE06 and DD-RSH-CAM agree on the trend of the levels that all three give as values. Among 12 dopants, 24 pairs of those levels have the same charges and lie at least 5% of the gap apart in some functional, and all three put 24 of these pairs in the same order. That leaves out any level that one of them doesn't settle, on which they may agree less. On whether a dopant can turn positive, negative, both or neither anywhere in the gap, they agree for 9 of the 10 whose stable charges all three give.", "The remaining notes are on the crystal's structure and ground state.", "The crystal lies 17 meV per atom above another structure of this formula, a measured one (COD 2300296) in space group P2_1/c."]}, "run_times": {"this_property": ["Our DFT code, r²SCAN single point (12 atoms, 72 k-points): 4 s on 4 vCPUs (AMD EPYC).", "Our DFT code, HSE06 single point with band energies (12 atoms, 36 k-points, bands at 8 k-points): 55 s on 16 vCPUs (Intel Xeon).", "Our DFT code, r²SCAN single point with band energies (12 atoms, 128 k-points, bands at 4 k-points): 6 s on 4 vCPUs (AMD EPYC).", "Our DFT code, r²SCAN DFPT Γ-point phonons, permittivity and Born charges with their ground state (12 atoms, 72 k-points, further k-points of its own for the field's response): 13 s on 16 vCPUs (AMD EPYC).", "pydefect, finite-size charge corrections, 46 runs: 2 to 4 s each on 4 vCPUs, summing to 1.8 min.", "Its runs, timed or not, include those on the perfect crystal, and any on an element, but not those behind its hull of competing phases."]}}